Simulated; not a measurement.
{"film": "Rh", "face": "Rh(111)", "precursor": "Rh(C2H4)2Cp", "co_reactants": ["O2"], "abbreviations": {"CpH": "cyclopentadiene, C5H6", "Cp": "cyclopentadienyl, C5H5"}, "about": "A calculated cycle of thermal atomic layer deposition (ALD), in growth on one face of the film itself, so it says nothing of nucleation on another material. Its values are calculated, and use a measurement only where they say so. The precursor and the process may never have been tried, and volatility wasn't calculated. * marks an adsorbed species, (g) a gas and (s) a solid. Formulas show which atoms are joined, and no multiple bonds.", "caveat": "In rev-vdW-DF2's tests of this slab with Cl, CO and an adatom, a finer k-mesh than the energies' moved an energy of adsorption by up to 0.01 eV (0.6%), a wider cell (where the site was the same) by 0.04 eV (2.1%), and more held layers by 0.06 eV (3.0%), where the percentages are of those energies' mean size. The clean slab has no moment in rev-vdW-DF2, but r²SCAN+rVV10 has a magnetic state that is 3 meV an atom lower, which isn't used.", "series": ["Thermal ALD on Rh(111) with O2, in which the metal's precursor changes", "Thermal ALD on Rh(111) from Rh(C2H4)2Cp, in which the co-reactant changes", "Thermal ALD from Rh(C2H4)2Cp and O2, in which the film or its face changes"], "conditions": "Rh(C2H4)2Cp at 10 Pa for 2 s, then O2 at 100 Pa for 10 s, each followed by 5 s in vacuum.", "method": {"slab": "The slab was cut from the crystal at rev-vdW-DF2's lattice (a = 3.811 Å), and is 6.6 Å thick, with its lowest 50% of atoms held.", "dft": "Plane-wave PAW DFT in our DFT code. Each adsorbed fragment and each step was calculated alone on a slab about 11 to 14 Å wide. Learned potentials proposed poses and paths, and rev-vdW-DF2 gave the structures and the adsorbates' harmonic vibrations. r²SCAN+rVV10, optB88-vdW and RPBE are single points on those. optB88-vdW is close kin to rev-vdW-DF2, so their agreement shows little. RPBE has no dispersion, and can leave a molecule unbound on those structures, which acts as a false barrier to its landing, so its kinetics means little for bulky precursors.", "network": "The steps were listed by rule: the loss of each ligand, the scissions of small fragments, chosen transfers of H and of ligands, and the ways to volatile products. A step outside that list may be faster. A metal complex or silane that any of our cycles doses is taken only in the pose in which it lands, even where a step makes it on the face. Some have a form that is lower by 0.2 to about 2 eV, so such a step can be far too slow. A larger ligand breaks down only by the one or two routes that a rough search with the learned potential PET-MAD found easiest, and takes H in one order. That choice matters: for one Ru precursor, adding other cycles' carbon fragments cut the growth 7 to 600 times, and the precursor's own deposition thousands of times.", "rates": "Harmonic transition-state theory, on the adsorbates' own modes less a saddle's lowest, with those under 50 cm⁻¹ raised to that, and ideal gases with their full entropy. There's no tunnelling, and equivalent paths count once. Diffusion and a molecule's landing in its adsorbed state are assumed to have no barrier. An atom joins or leaves a solid, with no barrier, as a bare adatom. On a flat face a lone one usually lies well above the solid, so the last ligand may leave more easily at a real step or island. A metal atom can also do so with one of the face's O, as at a kink, and in a further run with one halogen. Either can give etching, which may or may not be real. Where DFT's layers of a compound film's own elements, or of Al or Zn, gather into islands, atoms also pass straight between those and the solids, which can speed etching as well as growth, though a step's values are a lone adatom's. Other atoms first have to leave theirs.", "simulation": "Our own mean-field rate equations, with 15 sites a nm² and nothing fitted to measurements, ran from the clean face for up to 100 cycles. Residues can go on building up for thousands, so even a growth that isn't marked as still changing may later fall, or stop. By-products never return, one with a metal, Si or B but no C or H leaves no faster than its vapour pressure in that functional allows (where it isn't also a reactant, and the calculated solids and 100 Pa of O2 can make it up; RPBE's is often many powers of ten above the others', and can give false etching), and the face keeps its structure. In a cycle, residues stay on top and block the face, and a solid that their chemical potentials favour is only noted. The precursor was also run by itself, on the steps that all its cycles on this face share, and once more with its metal's carbides, nitrides, oxides and phosphides free to grow and one atomic layer of the film within reach. Any carbon of its own can also become graphite, with no barrier, in a third such run, and in no other. In those three its own O, and its N except on a nitride, are crowded as its other fragments are. No other solid has a surface of its own, so the model can miss the growth of an oxide that ends a real window. The cycles ended sooner only where they repeated exactly, or were very slow to integrate. Any others are marked as still changing if their deposit varied by over 5% plus 0.005 atoms a nm² in the last 30, unless they swing. A swing's mean can depend on the time steps. Bare foreign adatoms that are under 1e-20 a site name no solid, unless the face also holds islands of them, or bare carbon chains.", "crowding": "A fragment's binding weakens as in DFT's layers of it, or of one with the same two or more atoms other than H, and steeply beyond the densest, which a small cell can make too sharp for a large ligand. Any other, and NH3, is raised by the layer's spreading pressure times its van der Waals footprint, and if it's volatile by at most its binding. Any attraction in DFT's layers is left out, unless single atoms gather into islands. A gas with a calculated vapour pressure counts as volatile above 1e-4 Pa, a sharp switch that can itself start or stop the growth. Only this cycle's own layers lend their curves, so another cycle on this face may crowd the same fragment differently. A molecule that may lie on top of the layer takes almost no room, so one that evaporates slowly can pile up past a layer. A metal complex's saddle is raised as its reactants are, and any other by the mean of its two sides. There are no hydrogen bonds between unlike species, so NH3 and H2O are hindered too much. In 5678 of our rev-vdW-DF2 calculations of a fragment or a saddle in a layer of another, made after this rule was chosen, the mean rise was 0.52 eV, and 0.80 eV by this rule, whose mean error was 0.50 eV (77% of the rises' mean size). 40% of those layers were of O, CO, Cl or F, and 75% on pure metals. A full layer can jam, since a step's products need their whole size in it, which can give a false lack of growth. Growth can be very sensitive to those sizes: making one residue 7% smaller cut one cycle's a hundredfold, and giving fragments that differ only in H their own sizes, in place of one, moved some onsets by over 200 K, in several functionals alike. The model also assumes that H crowds only H, that bare metal atoms crowd only each other, that a co-reactant's own O, N, halogen, Si, B, Al or Zn species crowd only each other (but for O beside a halide or oxide precursor), and that all the rest crowd each other. In DFT's layers those groups do crowd each other. The assumption stands in for a real layer's defects and for reactions on top of it, so the groups' amounts can add up to more than a real face holds. One further run has a single group. Where a layer was calculated in two cells, and its lone fragment binds more strongly in the wider one than in the narrower, that gain is left out, as is any smaller repulsion."}, "checks_against_measurements": ["This model missed our pass mark against published processes (70% of each outcome right, and temperatures within 50 K, better than guessing their median and 75% in order). So did an earlier version, whose cases guided its changes. It ran at its own doses, on flat faces, and is fitted to no case, but wasn't built blind to any. Growth counted, self-limited or not, at any temperature that the paper tried, unless one foreign solid stayed favoured. The figures are rev-vdW-DF2's. Its new cases are too few for a pass. Of 6 processes that grew the metal, it grew it in 3, but all of those are just old cases with one more dose. In 6 that grew an oxide or a nitride, it grew no metal, but nothing else either. For 7 precursors, its temperatures of decomposition were a mean 219 K from the published ones (42% of the absolute temperature; +162 K with its sign), or 120 K (23%; +40 K) if their carbon can become graphite, against 85 K for guessing their median. Many of the published ones are only upper bounds, and one is disputed. On the old cases, which are no test of the changes, it grew the metal in 19 of the 24 that did (RPBE in 4, and rev-vdW-DF2 in 2 if every adsorbate crowds every other), and wrongly in 3 of the 11 that didn't. It was off by 78 K (16%; +58 K) in 18 lowest reported temperatures of growth, against 47 K for guessing, and by 267 K (50%; +255 K) in 8 of decomposition, or 126 K (24%; +37 K) with graphite, against 86 K. Temperatures outside 50 to 650 °C count as those ends, and without graphite 9 of the 15 precursors didn't decompose below 650 °C. Most of the processes that grew the metal burn the ligands of Ru, Rh or Ir, and none confirms the model's growth from a chloride, or of a silicide or an aluminide.", "Against the tabulated enthalpies of 26 whole reactions of 12 precursors (halides, carbonyls and RuO₄), for each molecule of precursor, the mean absolute error was 1.57 eV (47% of the mean size) in rev-vdW-DF2, 1.59 (47%) in r²SCAN+rVV10, 1.94 (57%) in optB88-vdW and 1.76 (52%) in RPBE. Every one was too far uphill in every method, so the methods' spread doesn't show this error. VASP repeated three of them in all but RPBE, and was a further 0.05 to 0.36 eV uphill (2% to 13% of the error). In rev-vdW-DF2, 93 differences between them of over 0.3 eV (5.1 on average) were 15% off, and 95% had the right sign. So rev-vdW-DF2 missed our pass mark (0.5 eV and 15%). For 3 that burn two precursors' ligands, the mean absolute error was 5.53 eV (8.9% of the mean size) in rev-vdW-DF2, 4.46 (7.1%) in r²SCAN+rVV10, 5.67 (9.1%) in optB88-vdW and 4.88 (7.8%) in RPBE. So rev-vdW-DF2 missed our pass mark (the same).", "Against 15 barriers of small molecules on Ru, Rh, Ir and NiAl, derived from measurements (three are those of functionals that match molecular beams, one of them RPBE), the mean absolute error was 0.41 eV (46% of the mean size) in rev-vdW-DF2, 0.50 (55%) in r²SCAN+rVV10, 0.35 (39%) in optB88-vdW and 0.16 (18%) in RPBE. On average rev-vdW-DF2 put the 7 from the gas 0.56 eV (77%) too low, the 5 splittings on the surface 0.29 eV (31%) too low and the 3 recombinations 0.28 eV (22%) too high. In rev-vdW-DF2, 29 differences between them of over 0.2 eV (0.87 on average) were 58% off, and 86% had the right sign. So rev-vdW-DF2 missed our pass mark (0.2 eV and 25%, with differences under 50% off and 85% right in sign). RPBE met it. Trends between faces are barely tested. No measured case had a halogen, a precursor or a large ligand, or was on Mo or a silicide.", "Against 9 binding energies of H, O and small molecules on Ru, Rh and Ir, derived from measurements, the mean absolute error was 0.33 eV (29% of the mean size) in rev-vdW-DF2, 0.49 (43%) in r²SCAN+rVV10, 0.33 (29%) in optB88-vdW and 0.29 (25%) in RPBE. In rev-vdW-DF2, all of them were too strong. RPBE's error is mostly that of NH₃ and two alkanes, which it binds too weakly or not at all. In rev-vdW-DF2, 7 differences between them of over 0.2 eV (0.61 on average) were 25% off, and 100% had the right sign. So rev-vdW-DF2 missed our pass mark (0.2 eV and 25%, with differences under 50% off and 85% right in sign). Trends between faces are barely tested. No measured case had a halogen, a precursor or a large ligand, or was on Mo or a compound."], "this_network": {"fragments": 79, "steps": {"with a saddle": 137, "with an estimated top": 5, "left out for want of a value": 1}, "layers": 13, "left_out": ["CH2* + O* → CH* + OH*"]}, "how_steps_are_given": "Each functional's list is the reaction energy and the barrier (electronic, in eV), and log10 of the rate constant per second at 200, 300 and 400 °C. All are for the bare face, and count from reactants that lie apart, so crowding changes them. A rate is the constant times each reactant's coverage, and a landing's is for one site at its dose's pressure. The bonds and the prefactor are rev-vdW-DF2's, and the prefactor goes with the electronic barrier at 300 °C. The lists of fastest steps rank only scissions, chosen transfers and desorption, and not additions or most other reverse steps, which may be faster.", "cycle": {"simulation": "rev-vdW-DF2's at 275 °C", "outcome": "self-limited growth", "its last cycle's balance for each Rh atom, to two figures, without traces but with side reactions, which an endless supply of gas can make huge": "Rh(C2H4)2Cp(g) + 8.6 O2(g) → Rh(s) + 0.79 C2H4(g) + 7.4 CO2(g) + 0.063 CO(g) + 2.6 H2(g) + 2.4 H2O(g)", "route": "One closed route along that cycle's net flows, for one unit of Rh. Others run beside it, so its net reaction needn't be the balance.", "net": {"reaction": "Rh(C2H4)2Cp(g) + 10 O2(g) → Rh(s) + 9 CO2(g) + 9/2 H2(g) + 2 H2O(g)", "electronic energy, and free energy at 200, 300 and 400 °C with each gas at 1 bar, in eV": {"rev-vdW-DF2": [-41.05, -43.85, -44.33, -44.83], "r²SCAN+rVV10": [-40.28, -43.07, -43.55, -44.05], "optB88-vdW": [-41.21, -44.01, -44.49, -44.99], "RPBE": [-40.4, -43.2, -43.68, -44.18]}, "agreement": "The functionals agree on the sign at 300 °C, where they differ by up to 0.94 eV, or 2% of its mean size.", "by_other_methods": {"about": "Enthalpy at 298 K, partly from measurement. The gases and the solid's free atoms are in each method, in Gaussians, with rev-vdW-DF2's vibrations. The atoms condense by their elements' measured enthalpies of sublimation (CRC Handbook, 2000), and a compound forms from its elements in rev-vdW-DF2. It has no spin–orbit coupling, whose lowering of a heavy atom would put deposition further downhill. No rate or simulation uses it. Against the tabulated enthalpies of 12 reductions of gaseous halides and oxides by H₂, the mean absolute error was 0.46 eV (20% of the mean size) in ωB97M-V, 0.55 (23%) in ωB97M(2) and 0.35 (15%) in CCSD(T). So ωB97M-V missed our pass mark (0.5 eV and 15%). On the 26 reactions by which the slabs' methods were checked, the mean absolute error was 0.72 eV (21% of the mean size) in ωB97M-V, 0.85 (25%) in ωB97M(2) and 0.32 (9.4%) in CCSD(T). On the 3 that burn ligands, the mean absolute error was 1.68 eV (2.7% of the mean size) in ωB97M-V, 1.68 (2.7%) in ωB97M(2) and 0.32 (2.1%) in CCSD(T) (on the 1 that gave a value). No scored case had Rh or Ir.", "enthalpy_at_25_°C_eV": {"CCSD(T)": -43.69, "ωB97M-V": -43.34, "ωB97M(2)": -43.03}}}, "doses": [{"dose": "Rh(C2H4)2Cp", "sum": "Rh(C2H4)2Cp(g) + 2 O* → Rh(s) + 2 CCHCHC* + CO2(g) + 9/2 H2(g)", "steps": [{"step": "Rh(C2H4)2Cp(g) → Rh(C2H4)2(Cp)*", "rev-vdW-DF2": [-1.41, 0.0, 3.7, 3.7, 3.7], "r²SCAN+rVV10": [-1.77, 0.0, 3.7, 3.7, 3.7], "optB88-vdW": [-1.38, 0.0, 3.7, 3.7, 3.7], "RPBE": [0.27, 0.27, -3.8, -3.2, -2.7]}, {"step": "Rh(C2H4)2(Cp)* + O* → Rh(C2H4)2* + cyclo[CH(O)CHCHCHCH]*", "note": "Its top isn't a converged saddle, but is held where a learned potential's was.", "rev-vdW-DF2": [-0.9, 0.63, 8.4, 9.2, 9.8], "r²SCAN+rVV10": [-1.0, 0.47, 10.1, 10.6, 11.0], "optB88-vdW": [-0.9, 0.81, 6.4, 7.6, 8.4], "RPBE": [-0.31, 1.56, -1.5, 1.0, 2.8], "log10_prefactor": 14.7}, {"step": "cyclo[CH(O)CHCHCHCH]* → CHCHCHCHCHO*", "rev-vdW-DF2": [-0.4, 0.67, 6.6, 7.7, 8.6], "r²SCAN+rVV10": [-0.53, 0.69, 6.4, 7.6, 8.5], "optB88-vdW": [-0.37, 0.67, 6.5, 7.7, 8.6], "RPBE": [-0.3, 0.68, 6.4, 7.6, 8.5], "bonds_at_the_saddle": "C–C 2.02 Å", "log10_prefactor": 13.7}, {"step": "Rh(C2H4)2* → Rh(C2H4)* + C2H4*", "rev-vdW-DF2": [-0.11, 0.09, 11.3, 11.4, 11.5], "r²SCAN+rVV10": [-0.08, 0.11, 11.2, 11.4, 11.5], "optB88-vdW": [-0.11, 0.11, 11.2, 11.3, 11.4], "RPBE": [-0.23, 0.16, 10.7, 10.9, 11.1], "bonds_at_the_saddle": "Rh–C 2.60 Å", "log10_prefactor": 12.3}, {"step": "CHCHCHCHCHO* → CHCHCHCHCO* + H*", "rev-vdW-DF2": [-0.44, 0.36, 10.7, 11.1, 11.4], "r²SCAN+rVV10": [-0.47, 0.35, 10.8, 11.2, 11.5], "optB88-vdW": [-0.35, 0.44, 9.8, 10.4, 10.8], "RPBE": [-0.46, 0.35, 10.8, 11.2, 11.5], "bonds_at_the_saddle": "C–H 1.49 Å", "log10_prefactor": 14.3}, {"step": "CHCHCHCHCO* → CCHCHCHCO* + H*", "rev-vdW-DF2": [0.01, 0.6, 8.4, 9.3, 9.9], "r²SCAN+rVV10": [-0.09, 0.59, 8.4, 9.3, 10.0], "optB88-vdW": [0.09, 0.68, 7.5, 8.6, 9.3], "RPBE": [0.07, 0.63, 8.0, 9.0, 9.7], "bonds_at_the_saddle": "C–H 1.56 Å", "log10_prefactor": 14.5}, {"step": "CCHCHCHCO* → CHCHCHC* + CO*", "rev-vdW-DF2": [-0.66, 0.7, 6.7, 8.0, 8.8], "r²SCAN+rVV10": [-0.68, 0.77, 6.0, 7.3, 8.3], "optB88-vdW": [-0.6, 0.71, 6.6, 7.9, 8.8], "RPBE": [-0.77, 0.53, 8.6, 9.5, 10.1], "bonds_at_the_saddle": "C–C 1.82 Å", "log10_prefactor": 14.1}, {"step": "Rh(C2H4)* → Rh* + C2H4*", "rev-vdW-DF2": [0.35, 0.52, 6.8, 7.7, 8.4], "r²SCAN+rVV10": [0.32, 0.46, 7.4, 8.2, 8.8], "optB88-vdW": [0.35, 0.52, 6.7, 7.7, 8.3], "RPBE": [0.61, 0.83, 3.4, 4.9, 6.0], "bonds_at_the_saddle": "Rh–C 2.78 Å", "log10_prefactor": 12.3}, {"step": "C2H4* → CH2CH* + H*", "times": "2", "rev-vdW-DF2": [-0.07, 0.45, 9.0, 9.5, 9.9], "r²SCAN+rVV10": [-0.17, 0.44, 9.0, 9.6, 10.0], "optB88-vdW": [0.08, 0.56, 7.8, 8.6, 9.1], "RPBE": [0.13, 0.62, 7.2, 8.1, 8.7], "bonds_at_the_saddle": "C–H 1.61 Å", "log10_prefactor": 13.5}, {"step": "CH2CH* → C2H2* + H*", "times": "2", "rev-vdW-DF2": [-0.42, 0.22, 11.4, 11.7, 11.9], "r²SCAN+rVV10": [-0.46, 0.21, 11.4, 11.7, 11.9], "optB88-vdW": [-0.37, 0.27, 10.8, 11.2, 11.5], "RPBE": [-0.35, 0.28, 10.8, 11.1, 11.4], "bonds_at_the_saddle": "C–H 1.50 Å", "log10_prefactor": 13.6}, {"step": "C2H2* → 2 CH*", "rev-vdW-DF2": [-0.46, 0.68, 6.0, 7.1, 8.0], "r²SCAN+rVV10": [-0.57, 0.65, 6.3, 7.4, 8.2], "optB88-vdW": [-0.4, 0.73, 5.4, 6.7, 7.6], "RPBE": [-0.4, 0.72, 5.5, 6.8, 7.7], "bonds_at_the_saddle": "C–C 2.31 Å", "log10_prefactor": 13.1}, {"step": "C2H2* → CHC* + H*", "rev-vdW-DF2": [0.27, 0.97, 4.6, 6.2, 7.3], "r²SCAN+rVV10": [0.17, 0.93, 5.1, 6.6, 7.7], "optB88-vdW": [0.4, 1.09, 3.3, 5.1, 6.4], "RPBE": [0.39, 1.09, 3.3, 5.1, 6.4], "bonds_at_the_saddle": "C–H 1.61 Å", "log10_prefactor": 14.7}, {"step": "CHC* + CH* → CHCHC*", "rev-vdW-DF2": [0.07, 1.21, 0.1, 2.3, 3.9], "r²SCAN+rVV10": [0.16, 1.35, -1.4, 1.2, 2.9], "optB88-vdW": [0.0, 1.17, 0.5, 2.7, 4.2], "RPBE": [0.01, 1.19, 0.3, 2.5, 4.1], "bonds_at_the_saddle": "C–C 2.00 Å", "log10_prefactor": 13.0}, {"step": "CHCHC* + CH* → CHCHCHC*", "rev-vdW-DF2": [0.0, 0.92, 3.0, 4.7, 5.9], "r²SCAN+rVV10": [0.09, 1.05, 1.6, 3.6, 5.0], "optB88-vdW": [0.0, 0.94, 2.7, 4.5, 5.7], "RPBE": [0.01, 0.95, 2.7, 4.5, 5.7], "bonds_at_the_saddle": "C–C 1.94 Å", "log10_prefactor": 12.8}, {"step": "CHCHCHC* → CCHCHC* + H*", "times": "2", "rev-vdW-DF2": [-0.25, 0.33, 10.8, 11.2, 11.5], "r²SCAN+rVV10": [-0.31, 0.3, 11.0, 11.4, 11.7], "optB88-vdW": [-0.21, 0.38, 10.2, 10.7, 11.1], "RPBE": [-0.23, 0.36, 10.4, 10.9, 11.3], "bonds_at_the_saddle": "C–H 1.57 Å", "log10_prefactor": 14.1}, {"step": "CO* + O* → CO2*", "rev-vdW-DF2": [0.95, 1.43, -2.1, 0.6, 2.5], "r²SCAN+rVV10": [1.12, 1.54, -3.2, -0.3, 1.7], "optB88-vdW": [0.86, 1.39, -1.6, 1.0, 2.9], "RPBE": [0.38, 1.36, -1.2, 1.3, 3.1], "bonds_at_the_saddle": "O–C 1.78 Å", "log10_prefactor": 13.2}, {"step": "CO2* → CO2(g)", "rev-vdW-DF2": [0.17, 0.17, 12.3, 12.4, 12.5], "r²SCAN+rVV10": [0.27, 0.27, 11.3, 11.6, 11.8], "optB88-vdW": [0.23, 0.23, 11.7, 11.9, 12.1], "RPBE": [-0.11, 0.0, 13.0, 13.1, 13.1], "log10_prefactor": 14.0}, {"step": "2 H* → H2*, with no saddle by assumption", "times": "9/2", "note": "Many starts of H2* fell apart as they relaxed on the learned potential PET-MAD, so the simulation lets it split and rejoin with no saddle, beside any path that has one. DFT didn't test that.", "reaction_energy_eV": {"rev-vdW-DF2": 0.57, "r²SCAN+rVV10": 0.62, "optB88-vdW": 0.53, "RPBE": 0.53}}, {"step": "H2* → H2(g)", "times": "9/2", "rev-vdW-DF2": [0.47, 0.47, 9.4, 10.2, 10.7], "r²SCAN+rVV10": [0.65, 0.65, 7.4, 8.6, 9.3], "optB88-vdW": [0.39, 0.39, 10.3, 10.9, 11.3], "RPBE": [0.22, 0.22, 12.0, 12.3, 12.6], "log10_prefactor": 14.3}, {"step": "Rh* → Rh(s)", "reaction_energy_eV": {"rev-vdW-DF2": -1.55, "r²SCAN+rVV10": -1.62, "optB88-vdW": -1.47, "RPBE": -1.36}}]}, {"dose": "O2", "sum": "2 CCHCHC* + 10 O2(g) → 8 CO2(g) + 2 H2O(g) + 2 O*", "steps": [{"step": "O2(g) → O2*", "times": "10", "rev-vdW-DF2": [-1.7, 0.0, 5.2, 5.1, 5.1], "r²SCAN+rVV10": [-1.71, 0.0, 5.2, 5.1, 5.1], "optB88-vdW": [-1.73, 0.0, 5.2, 5.1, 5.1], "RPBE": [-0.92, 0.0, 5.2, 5.1, 5.1]}, {"step": "O2* → 2 O*", "times": "10", "rev-vdW-DF2": [-2.72, 0.09, 12.3, 12.4, 12.5], "r²SCAN+rVV10": [-2.93, 0.15, 11.6, 11.9, 12.0], "optB88-vdW": [-2.72, 0.08, 12.4, 12.5, 12.6], "RPBE": [-2.58, 0.11, 12.0, 12.2, 12.3], "bonds_at_the_saddle": "O–O 1.65 Å", "log10_prefactor": 13.2}, {"step": "CCHCHC* + O* → CCHCHCO*", "times": "2", "rev-vdW-DF2": [0.0, 1.73, -4.7, -1.5, 0.8], "r²SCAN+rVV10": [0.07, 1.94, -6.9, -3.3, -0.8], "optB88-vdW": [-0.02, 1.65, -3.8, -0.8, 1.4], "RPBE": [-0.1, 1.61, -3.4, -0.4, 1.7], "bonds_at_the_saddle": "C–O 1.89 Å", "log10_prefactor": 13.8}, {"step": "CCHCHCO* → CHCHC* + CO*", "times": "2", "rev-vdW-DF2": [-0.43, 0.87, 4.9, 6.5, 7.6], "r²SCAN+rVV10": [-0.47, 0.92, 4.3, 6.0, 7.2], "optB88-vdW": [-0.42, 0.87, 4.9, 6.5, 7.6], "RPBE": [-0.56, 0.68, 6.9, 8.1, 9.0], "bonds_at_the_saddle": "C–C 1.80 Å", "log10_prefactor": 14.1}, {"step": "CHCHC* → CCHC* + H*", "times": "2", "rev-vdW-DF2": [0.23, 0.75, 6.4, 7.6, 8.4], "r²SCAN+rVV10": [0.19, 0.75, 6.4, 7.6, 8.4], "optB88-vdW": [0.32, 0.84, 5.5, 6.8, 7.8], "RPBE": [0.29, 0.81, 5.8, 7.1, 8.0], "bonds_at_the_saddle": "C–H 1.63 Å", "log10_prefactor": 14.2}, {"step": "CCHC* → CHC* + C*", "times": "2", "rev-vdW-DF2": [-0.02, 1.13, 2.1, 4.2, 5.6], "r²SCAN+rVV10": [-0.18, 1.13, 2.2, 4.2, 5.6], "optB88-vdW": [0.04, 1.13, 2.2, 4.2, 5.6], "RPBE": [0.07, 1.18, 1.6, 3.7, 5.2], "bonds_at_the_saddle": "C–C 2.15 Å", "log10_prefactor": 14.1}, {"step": "CHC* → CH* + C*", "times": "2", "rev-vdW-DF2": [-0.45, 0.87, 3.6, 5.2, 6.3], "r²SCAN+rVV10": [-0.57, 0.85, 3.9, 5.4, 6.5], "optB88-vdW": [-0.45, 0.86, 3.7, 5.2, 6.3], "RPBE": [-0.42, 0.87, 3.6, 5.1, 6.3], "bonds_at_the_saddle": "C–C 2.29 Å", "log10_prefactor": 12.8}, {"step": "CH* + O* → HCO*", "times": "2", "rev-vdW-DF2": [0.4, 1.68, -4.6, -1.5, 0.7], "r²SCAN+rVV10": [0.52, 1.84, -6.3, -2.9, -0.4], "optB88-vdW": [0.36, 1.69, -4.6, -1.5, 0.7], "RPBE": [0.28, 1.66, -4.4, -1.3, 0.9], "bonds_at_the_saddle": "C–O 1.81 Å", "log10_prefactor": 13.3}, {"step": "HCO* → CO* + H*", "times": "2", "rev-vdW-DF2": [-1.08, 0.34, 10.3, 10.8, 11.2], "r²SCAN+rVV10": [-1.15, 0.31, 10.7, 11.2, 11.5], "optB88-vdW": [-1.01, 0.39, 9.8, 10.4, 10.9], "RPBE": [-1.15, 0.35, 10.2, 10.8, 11.2], "bonds_at_the_saddle": "C–H 1.19 Å", "log10_prefactor": 13.9}, {"step": "C* + O* → CO*", "times": "4", "rev-vdW-DF2": [-0.96, 1.84, -6.1, -2.7, -0.3], "r²SCAN+rVV10": [-0.79, 2.03, -8.2, -4.4, -1.8], "optB88-vdW": [-1.0, 1.84, -6.1, -2.7, -0.3], "RPBE": [-1.24, 1.8, -5.7, -2.4, 0.0], "bonds_at_the_saddle": "C–O 1.86 Å", "log10_prefactor": 13.5}, {"step": "CO* + O* → CO2*", "times": "8", "values": "as above"}, {"step": "CO2* → CO2(g)", "times": "8", "values": "as above"}, {"step": "H* + O* → OH*", "times": "4", "rev-vdW-DF2": [0.29, 1.29, 0.6, 2.9, 4.5], "r²SCAN+rVV10": [0.29, 1.4, -0.6, 1.9, 3.7], "optB88-vdW": [0.25, 1.3, 0.4, 2.8, 4.4], "RPBE": [0.3, 1.27, 0.8, 3.1, 4.7], "bonds_at_the_saddle": "O–H 1.36 Å", "log10_prefactor": 14.2}, {"step": "2 OH* → H2O* + O*", "times": "2", "rev-vdW-DF2": [-0.26, 0.11, 12.1, 12.2, 12.2], "r²SCAN+rVV10": [-0.11, 0.26, 10.5, 10.9, 11.1], "optB88-vdW": [-0.26, 0.11, 12.1, 12.2, 12.2], "RPBE": [-0.53, 0.0, 13.0, 13.1, 13.1], "bonds_at_the_saddle": "O–H 1.32 Å, H–O 1.14 Å", "log10_prefactor": 13.2}, {"step": "H2O* → H2O(g)", "times": "2", "rev-vdW-DF2": [0.5, 0.5, 10.1, 10.8, 11.3], "r²SCAN+rVV10": [0.64, 0.64, 8.6, 9.6, 10.2], "optB88-vdW": [0.51, 0.51, 10.0, 10.7, 11.2], "RPBE": [0.08, 0.08, 13.0, 13.1, 13.1], "log10_prefactor": 15.2}]}]}, "competing_reactions": {"fastest_steps_of_each_reactant_and_ligand": {"Rh(C2H4)2(Cp)*": [{"step": "Rh(C2H4)2(Cp)* + O* → Rh(C2H4)2* + cyclo[CH(O)CHCHCHCH]*", "values": "as above"}, {"step": "Rh(C2H4)2(Cp)* → Rh(C2H4)2* + (Cp)*", "note": "Its top isn't a converged saddle, but is held where a learned potential's was.", "rev-vdW-DF2": [-1.89, 0.54, 8.0, 8.9, 9.6], "r²SCAN+rVV10": [-2.1, 0.61, 7.2, 8.3, 9.0], "optB88-vdW": [-1.87, 0.51, 8.3, 9.2, 9.8], "RPBE": [-1.26, 0.46, 8.8, 9.6, 10.2], "log10_prefactor": 13.7}, {"step": "Rh(C2H4)2(Cp)* → Rh(cyclo[CCHCHCHCH])(C2H4)2* + H*", "rev-vdW-DF2": [-1.73, 0.59, 7.9, 8.8, 9.4], "r²SCAN+rVV10": [-1.95, 0.61, 7.6, 8.6, 9.3], "optB88-vdW": [-1.64, 0.6, 7.7, 8.7, 9.3], "RPBE": [-0.91, 0.58, 8.0, 8.9, 9.5], "bonds_at_the_saddle": "C–H 1.56 Å", "log10_prefactor": 13.9}, {"step": "Rh(C2H4)2(Cp)* → Rh(C2H4)2Cp(g)", "rev-vdW-DF2": [1.41, 1.41, 2.7, 5.2, 6.9], "r²SCAN+rVV10": [1.77, 1.77, -1.2, 2.0, 4.2], "optB88-vdW": [1.38, 1.38, 3.0, 5.5, 7.2], "RPBE": [-0.27, 0.0, 13.0, 13.1, 13.1], "log10_prefactor": 17.6}], "O2*": [{"step": "O2* → 2 O*", "values": "as above"}, {"step": "O2* → O2(g)", "rev-vdW-DF2": [1.7, 1.7, -1.0, 2.1, 4.2], "r²SCAN+rVV10": [1.71, 1.71, -1.1, 2.0, 4.1], "optB88-vdW": [1.73, 1.73, -1.3, 1.8, 3.9], "RPBE": [0.92, 0.92, 7.3, 8.9, 10.0], "log10_prefactor": 17.0}], "C2H4*": [{"step": "C2H4* → CH2CH* + H*", "values": "as above"}, {"step": "C2H4* → C2H4(g)", "rev-vdW-DF2": [1.26, 1.26, 3.3, 5.4, 6.9], "r²SCAN+rVV10": [1.49, 1.49, 0.7, 3.3, 5.1], "optB88-vdW": [1.23, 1.23, 3.6, 5.7, 7.2], "RPBE": [0.51, 0.51, 11.2, 12.0, 12.5], "log10_prefactor": 16.5}, {"step": "C2H4* → 2 CH2*", "rev-vdW-DF2": [0.23, 1.23, 0.4, 2.6, 4.1], "r²SCAN+rVV10": [0.11, 1.25, 0.2, 2.4, 3.9], "optB88-vdW": [0.42, 1.32, -0.6, 1.7, 3.4], "RPBE": [0.47, 1.39, -1.3, 1.1, 2.8], "bonds_at_the_saddle": "C–C 1.97 Å", "log10_prefactor": 13.4}], "(Cp)*": [{"step": "(Cp)* → cyclo[CCHCHCHCH]* + H*", "rev-vdW-DF2": [0.69, 1.13, 2.8, 4.7, 6.0], "r²SCAN+rVV10": [0.66, 1.16, 2.6, 4.5, 5.9], "optB88-vdW": [0.74, 1.19, 2.3, 4.2, 5.6], "RPBE": [0.74, 1.19, 2.3, 4.2, 5.6], "bonds_at_the_saddle": "C–H 1.71 Å", "log10_prefactor": 14.7}, {"step": "(Cp)* → CHCHCHCHCH*", "rev-vdW-DF2": [0.36, 1.14, 1.6, 3.6, 5.0], "r²SCAN+rVV10": [0.31, 1.17, 1.3, 3.3, 4.8], "optB88-vdW": [0.44, 1.2, 0.9, 3.0, 4.5], "RPBE": [0.47, 1.23, 0.6, 2.8, 4.3], "bonds_at_the_saddle": "C–C 1.99 Å", "log10_prefactor": 13.6}, {"step": "(Cp)* + O* → cyclo[CCHCHCHCH]* + OH*", "rev-vdW-DF2": [0.98, 1.73, -3.6, -0.7, 1.5], "r²SCAN+rVV10": [0.95, 1.82, -4.6, -1.4, 0.8], "optB88-vdW": [1.0, 1.76, -4.0, -0.9, 1.2], "RPBE": [1.04, 1.77, -4.0, -1.0, 1.2], "bonds_at_the_saddle": "C–H 1.57 Å, H–O 1.13 Å", "log10_prefactor": 14.6}]}, "the_precursor_alone": {"about": "One dose and purge of the precursor on the clean face at 400 °C, in rev-vdW-DF2's simulation.", "gases_given_off_less_taken_up_per_nm2": {"H2(g)": 6.1, "C2H4(g)": 2.4, "Rh(C2H4)2Cp(g)": -2.3}, "left_on_each_nm2": {"CCHCHC*": 3.1, "CCHCHCHC*": 0.63, "C*": 0.25}, "one_of_its_routes": "Rh(C2H4)2Cp(g) → Rh(s) + CCHCHCHC* + 2 C2H4(g) + H2(g)", "steps": [{"step": "Rh(C2H4)2Cp(g) → Rh(C2H4)2(Cp)*", "values": "as above"}, {"step": "Rh(C2H4)2(Cp)* → Rh(cyclo[CCHCHCHCH])(C2H4)2* + H*", "values": "as above"}, {"step": "Rh(cyclo[CCHCHCHCH])(C2H4)2* → Rh(C2H4)2* + cyclo[CCHCHCHCH]*", "rev-vdW-DF2": [0.53, 0.53, 7.2, 8.2, 8.9], "r²SCAN+rVV10": [0.51, 0.61, 6.2, 7.4, 8.2], "optB88-vdW": [0.51, 0.51, 7.9, 8.8, 9.4], "RPBE": [0.4, 0.4, 8.7, 9.5, 10.0], "bonds_at_the_saddle": "Rh–C 2.85 Å", "log10_prefactor": 12.9}, {"step": "Rh(C2H4)2* → Rh(C2H4)* + C2H4*", "values": "as above"}, {"step": "cyclo[CCHCHCHCH]* → CHCHCHCHC*", "rev-vdW-DF2": [-0.57, 0.85, 4.3, 5.8, 6.9], "r²SCAN+rVV10": [-0.67, 0.87, 4.1, 5.6, 6.7], "optB88-vdW": [-0.51, 0.9, 3.8, 5.4, 6.5], "RPBE": [-0.5, 0.89, 3.9, 5.4, 6.6], "bonds_at_the_saddle": "C–C 1.98 Å", "log10_prefactor": 13.3}, {"step": "CHCHCHCHC* → CCHCHCHC* + H*", "rev-vdW-DF2": [-0.23, 0.39, 10.6, 11.1, 11.6], "r²SCAN+rVV10": [-0.3, 0.35, 11.0, 11.5, 11.9], "optB88-vdW": [-0.21, 0.42, 10.2, 10.8, 11.3], "RPBE": [-0.27, 0.37, 10.8, 11.3, 11.7], "bonds_at_the_saddle": "C–H 1.50 Å", "log10_prefactor": 14.5}, {"step": "Rh(C2H4)* → Rh* + C2H4*", "values": "as above"}, {"step": "C2H4* → C2H4(g)", "times": "2", "values": "as above"}, {"step": "2 H* → H2*, with no saddle by assumption", "values": "as above"}, {"step": "H2* → H2(g)", "values": "as above"}, {"step": "Rh* → Rh(s)", "values": "as above"}]}, "by_thermodynamics": {"about": "Each reactant's most favourable overall reaction by itself or with the film, whatever its rate, among the calculated solids and this network's gases, by rev-vdW-DF2's free energy at 300 °C.", "Rh(C2H4)2Cp": {"reaction": "Rh(C2H4)2Cp(g) → Rh(s) + 23/4 C(s) + 13/4 CH4(g)", "electronic energy, and free energy at 200, 300 and 400 °C with each gas at 1 bar, in eV": {"rev-vdW-DF2": [-4.73, -6.01, -6.25, -6.48], "r²SCAN+rVV10": [-4.85, -6.12, -6.36, -6.59], "optB88-vdW": [-4.82, -6.1, -6.34, -6.57], "RPBE": [-3.99, -5.27, -5.51, -5.74]}, "agreement": "The functionals agree on the sign at 300 °C, where they differ by up to 0.85 eV, or 14% of its mean size."}, "O2": {"reaction": "Rh(s) + O2(g) → RhO2(s)", "electronic energy, and free energy at 200, 300 and 400 °C with each gas at 1 bar, in eV": {"rev-vdW-DF2": [-2.83, -1.84, -1.65, -1.45], "r²SCAN+rVV10": [-3.03, -2.04, -1.85, -1.66], "optB88-vdW": [-3.05, -2.07, -1.87, -1.68], "RPBE": [-1.83, -0.85, -0.65, -0.46]}, "agreement": "The functionals agree on the sign at 300 °C, where they differ by up to 1.22 eV, or 81% of its mean size."}}, "decomposition_in_the_gas": {"method": "Single points in Gaussian bases in our DFT code, on PBE0-D3(BJ) structures, for the single steps that a search with the learned potential OrbMol-v2 found likeliest. Saddles have transition-state theory's rates, and bonds that break without one a ceiling, from rejoining at every collision. The rates are for 10 Pa of the vapour in 100 Pa of N2, and are forward ones alone, so less is lost where the products rejoin. Surfaces, chains and routes of several steps aren't counted, and can be far faster. Against 5 measured rates of silanes' and aluminium alkyls' eliminations at high pressure, the rates were off by a mean factor of 18.1 in ωB97M-V, 19.8 in PBE0-D3(BJ) and 86.0 in r²SCAN-D4. As free-energy barriers, in ωB97M-V, 8 differences between them of over 0.2 eV (0.68 on average) were 29% off, and 100% had the right sign. So ωB97M-V missed our pass mark (tenfold, with differences under 50% off and 85% right in sign). No transition metal's rate was checked, nor the slowing at low pressure. These rates aren't in the simulation.", "Rh(C2H4)2Cp": {"fastest_at_400_°C": "Rh(C2H4)2Cp → Rh(C2H4)Cp + C2H4", "log10 of a ceiling on the calculated channels' forward rate per second at 200, 300 and 400 °C": {"ωB97M-V": [0.8, 3.8, 5.6], "PBE0-D3(BJ)": [-0.7, 2.6, 4.8], "r²SCAN-D4": [-1.7, 1.7, 4.1], "ωB97M(2)": [-1.8, 1.7, 4.1], "CCSD(T)": [-0.9, 2.4, 4.7]}}, "O2": {"fastest_at_400_°C": "O2 → 2 O", "log10 of a ceiling on the calculated channels' forward rate per second at 200, 300 and 400 °C": {"ωB97M-V": [-48.3, -38.7, -32.0], "PBE0-D3(BJ)": [-49.1, -39.4, -32.5], "r²SCAN-D4": [-51.4, -41.2, -34.1], "ωB97M(2)": [-47.9, -38.4, -31.7], "CCSD(T)": [-45.8, -36.6, -30.2]}}}}, "simulated_growth": {"about": "Simulated every 25 °C. Growth is the metal's atoms a nm² in the last cycle, and counts from 0.15. It's unlimited, as in chemical vapour deposition, if it's over 30 or if a dose of the precursor by itself still deposits over a quarter as much after 200 to 1,900 s of it, on the shared steps, which lack any traps or routes that this cycle's add. That deposit may then still be changing, by tenfold or more. What one reactant deposits otherwise is named at about that share, and etching is a net loss of the metal. Such rates assume an endless supply of gas. Self-limited growth needn't be saturated, since the cycle may clear the residues that stop a reactant by itself. A window is where growth is self-limited, the metal's share of the deposit is within 9 at.% of the film's, the precursor doesn't go on depositing with its residues, and no foreign solid is named. One is named only if it's favoured at the end of every dose (in unlimited growth, of the precursor's), among the elements and the incomplete set of compounds, nearly all binary, that were calculated. The face also has to hold over one atom a nm² of each of its foreign elements, even if only in whole ligands, so a solid may be favoured within a window too. Of several, the one that gains most for each of its atoms is named, though another may be more stable. All four functionals put every checked deposition from a halide, a carbonyl or RuO4 too far uphill, by about half of its enthalpy's mean size, so a lack of growth, or etching, may be false even where they agree.", "doubt": "The precursor's carbon has no sink in the model's main runs, so any that stays shuts the face, and limits the growth by assumption. A lack of deposition by the precursor alone, or a window's upper end, is therefore no sign that it's stable. In the other limit, if its carbon can also become graphite with no barrier, which may be too easy, the precursor alone first goes on depositing at 350 °C in rev-vdW-DF2. Only bare C atoms and chains become graphite, so any other fragments can jam the face, and delay that by over 100 K. RhO2 leaves as fast as its vapour pressure in the model allows at 350 to 400 °C in RPBE. That rate is an upper bound, and the pressure can be several powers of ten off, so any etching, onset or end of growth there is unsure. Up to 400 °C the film is etched as RhO2 in only some functionals (375 to 400 °C in RPBE), so that may be their error. At 375 °C that gas's vapour pressure is about 1e-17 Pa in rev-vdW-DF2, 1e-23 Pa in r²SCAN+rVV10, 1e-18 Pa in optB88-vdW and 1e-5 Pa in RPBE.", "rev-vdW-DF2": {"outcomes": {"50 to 75 °C": "no growth of Rh, with solid C favoured", "100 to 125 °C": "self-limited growth, with solid C favoured", "150 to 650 °C": "self-limited growth"}, "°C": [100, 150, 200, 250, 300, 350, 400], "Rh in a cycle": [0.16, 1.9, 2.4, 2.7, 2.9, 3.1, 3.3], "Rh from the precursor alone, with no sink for its carbon": [0.012, 0, 0, 0, 0, 0.0053, 0], "Rh from the precursor alone, if its residues can form solids, and its carbon graphite, with no barrier": [0.028, 0, 0, 0, 0, 0.2, 3.4], "still_changing_in_the_last_cycle": "100 °C", "C left in broken ligands by its first dose": [7.7, 14, 15, 16, 16, 16, 16], "at_75_°C_where_the_cycles_give_no_growth": {"left_on_each_nm2": {"O*": 14, "CCHC*": 3.5, "CH3CO*": 1.7, "RhO(Cp)*": 0.16}, "most_limiting_step": "None was confirmed. Making Rh(C2H4)2(Cp)* + O* → Rh(C2H4)2* + cyclo[CH(O)CHCHCHCH]* ten times faster both ways raises the growth a few cycles later from 0.00014 to 0.00077, the most of 3 tried that pile up no residue, but that gain fades. Over the last 20 of 200 more cycles the mean growth is 4.5e-05 with that haste, and 0.00011 without. No other step was followed so long."}}, "r²SCAN+rVV10": {"outcomes": {"50 to 150 °C": "no growth of Rh, with solid C favoured", "175 to 200 °C": "self-limited growth, with solid C favoured", "225 to 650 °C": "self-limited growth"}, "°C": [100, 150, 200, 250, 300, 350, 400], "Rh in a cycle": [0, 0, 2.2, 2.6, 2.8, 2.8, 2.8], "Rh from the precursor alone, with no sink for its carbon": [0, 0.01, 0, 0, 0, 0, 0], "Rh from the precursor alone, if its residues can form solids, and its carbon graphite, with no barrier": [0, 0.0099, 0.0068, 0, 0, 0.01, 3.1], "earlier_cycles_that_did_grow_where_the_last_doesn't,_if_ten_or_more": {"150 °C": 11}, "C left in broken ligands by its first dose": [8.4, 13, 15, 16, 16, 16, 16], "at_150_°C_where_the_cycles_give_no_growth": {"left_on_each_nm2": {"O*": 14, "CCHC*": 5.4}, "most_limiting_step": "The face is still slowly filling with C, of which the doses remove less than they bring."}}, "optB88-vdW": {"outcomes": {"50 to 75 °C": "no growth of Rh, with solid C favoured", "100 to 125 °C": "self-limited growth, with solid C favoured", "150 to 650 °C": "self-limited growth"}, "°C": [100, 150, 200, 250, 300, 350, 400], "Rh in a cycle": [0.42, 2.2, 2.5, 2.9, 3.1, 3.4, 3.6], "Rh from the precursor alone, with no sink for its carbon": [0, 0, 0, 0, 0, 0.0054, 0], "Rh from the precursor alone, if its residues can form solids, and its carbon graphite, with no barrier": [0.0055, 0, 0, 0, 0, 0.11, 3.2], "C left in broken ligands by its first dose": [5.1, 13, 15, 16, 16, 16, 16], "at_75_°C_where_the_cycles_give_no_growth": {"left_on_each_nm2": {"O*": 13, "CCHC*": 4.3, "CH3CO*": 0.98, "RhO(Cp)*": 0.079}, "most_limiting_step": "None was confirmed. Making Rh(C2H4)2(Cp)* → Rh(C2H4)2* + (Cp)* ten times faster both ways raises the growth a few cycles later from 4.8e-05 to 0.00033, the most of 3 tried that pile up no residue, but that gain fades. Over the last 20 of 200 more cycles the mean growth is 1.7e-05 with that haste, and 3.6e-05 without. No other step was followed so long."}}, "RPBE": {"outcomes": {"50 to 325 °C": "no growth of Rh, with solid RhO2 favoured", "350 °C": "no growth of Rh", "375 to 650 °C": "etching"}, "°C": [100, 150, 200, 250, 300, 350, 400], "Rh in a cycle": [0, 0, 0, 0, 0, -0.074, -1.5], "Rh from the precursor alone, with no sink for its carbon": [0, 0, 0, 0, 0, 0, 0], "Rh from the precursor alone, if its residues can form solids, and its carbon graphite, with no barrier": [0, 0, 0, 0, 0, 0, 0], "C left in broken ligands by its first dose": [0, 0, 0, 0, 0, 0, 0], "at_350_°C_where_the_cycles_give_no_growth": {"left_on_each_nm2": {"O*": 8.0}}}, "rev-vdW-DF2, if every adsorbate crowds every other": {"50 to 100 °C": "no growth of Rh, with solid RhO2 favoured", "125 to 300 °C": "no growth of Rh, with solid C favoured", "325 °C": "no growth of Rh, with solid RhO2 favoured", "350 to 375 °C": "self-limited growth, with solid C favoured", "400 °C": "self-limited growth", "425 °C": "no growth of Rh, with solid RhO2 favoured", "450 to 650 °C": "self-limited growth"}}, "one_simulated_cycle": {"about": "Cycle 3 of rev-vdW-DF2's simulation at 275 °C, on each nm². Only the largest amounts are given.", "doses": [{"dose": "Rh(C2H4)2Cp", "gases_given_off_less_taken_up": {"H2(g)": 6.5, "CO2(g)": 3.3, "H2O(g)": 2.9, "Rh(C2H4)2Cp(g)": -2.8, "C2H4(g)": 2.2, "CO(g)": 0.18}, "left_after_its_purge": {"CCHCHC*": 4.0, "O*": 3.6, "CCHCHCHC*": 0.24}}, {"dose": "O2", "gases_given_off_less_taken_up": {"O2(g)": -24, "CO2(g)": 17, "H2O(g)": 3.7, "H2(g)": 0.66}, "left_after_its_purge": {"O*": 13}}]}, "simulated_window_up_to_400_°C": {"rev-vdW-DF2": "150 to 400 °C", "r²SCAN+rVV10": "225 to 400 °C", "optB88-vdW": "150 to 400 °C", "RPBE": "none", "agreement": "The functionals disagree on whether there is one.", "rev-vdW-DF2, if every adsorbate crowds every other": "400 °C", "rev-vdW-DF2, if the steps whose tops weren't found have no barrier": "150 to 400 °C", "what the precursor's own deposition leaves of each window if its carbon can also become graphite with no barrier": {"rev-vdW-DF2": "150 to 350 °C", "r²SCAN+rVV10": "225 to 375 °C", "optB88-vdW": "150 to 350 °C"}, "caveat": "Within rev-vdW-DF2's window, a long dose of the precursor by itself favours solid C. It might go on decomposing on that solid, which the model can't show, so a real window may end far lower.", "solids_within_a_cycle": "At 275 °C rev-vdW-DF2 favours solid C after Rh(C2H4)2Cp, by 0.69 eV an atom; and RhO2 after O2, by 0.39 eV an atom. The model keeps such atoms on top, for another dose to remove, so a real film may be less pure, or that solid.", "self-limited growth, without the window's other conditions": {"rev-vdW-DF2": "100 to 400 °C", "r²SCAN+rVV10": "175 to 400 °C", "optB88-vdW": "100 to 400 °C", "RPBE": "none"}}}